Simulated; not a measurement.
{"formula": "SrCrO4", "space_group": "I4_1/a", "property": "point defect", "of": {"defect": "Y on Sr's site"}, "method": {"name": "HSE06 supercell at one k-point, with the atoms held where r²SCAN left them after a search in PBEsol, and corrected for its size", "program": "VASP 6.6.1, with our DFT code for the band gap and the permittivities, and pydefect 0.10.1 for the correction"}, "notes": ["Charges from +1 to −1 were calculated, in a supercell of 60 atoms whose images lie 10.3 Å apart. There, at one mean-value k-point, away from Γ, VASP relaxed nine defect structures with PBEsol, and then, with r²SCAN, the best at each charge that the defect held. A relaxation stops, often at its first step in the second functional, once it is predicted to gain under 4 meV more in the first or 8 meV in the second, and that gain is counted. One that runs out of steps may have up to 50 meV left. The size correction (after Kumagai and Oba) uses a static permittivity of 8.1 to 12.0 by axis.", "Only the nearest neighbours are listed, so longer bonds may be left out.", "In such a compound of Cr, HSE06's gap may be too wide as well as too narrow, and the levels' depths err with it.", "The remaining notes are on the crystal's structure and ground state.", "In a chromate or an alkali metal's vanadate, the gap in r²SCAN can be too wide, as four were by 15 to 23% in our tests."], "caution": "Some of these results are doubtful; see the notes after them.", "values": {"host_band_gap_eV": 3.85, "stable_charges": [1, 0], "further_charges_may_be_stable": true, "transition_levels": [{"charges": "+1/0", "above_valence_band_eV": 2.96, "below_conduction_band_eV": 0.89}]}, "structure": {"origin_choice": 2, "cell": {"a": 5.189, "c": 12.325}, "sites": [["Sr", "4a", 0, 0.25, 0.125], ["Cr", "4b", 0, 0.25, 0.625], ["O", "16f", 0.1067, 0.0101, 0.6995]], "relaxed_in": "r²SCAN", "starting_structure": "a calculated one from the Open Quantum Materials Database"}, "ground_state": {"method": "r²SCAN", "program": "our DFT code", "energy_above_hull_meV_per_atom": 14, "magnetic_order": "none"}, "notes_on_the_results": {"notes": ["VASP then ran HSE06 on two of the defect's structures and on the perfect cell, with the atoms held. Those are the states that were stable in r²SCAN or might become so, and the hybrid hasn't tested any other charge. The valence-band top is the perfect cell's highest level, moved by r²SCAN's step from its k-point to the true top, and the gap of 3.8 eV is HSE06's by our DFT code.", "As the Fermi level rises through the gap, the defect's charge goes from +1 to 0. (+1/0) lies 2.96 eV above the valence-band top and 0.89 eV below the conduction-band bottom. No negative state was found to be stable in the gap (but no starting structure put a second electron into the first one's distortion).", "Counting from the valence-band top, the study from r²SCAN's energies, in the same gap, has (+1/0) at 2.84 eV. That study's energy at a charge of 0 isn't plain r²SCAN's, whose self-interaction tends to spread a carrier. The trapped electron's energy is taken from its orbital, as calculated in the same structure without that carrier.", "At a charge of +1, it has 8 O at 2.38 to 2.44 Å, where Sr had 8 O at 2.61 Å. At a charge of 0, with one unpaired electron and 92% of the atoms' spin on one Cr, it has 8 O at 2.26 to 2.50 Å, where Sr had 8 O at 2.61 Å.", "At a charge of 0, HSE06 leaves a force of 0.7 eV/Å, net of any in the perfect cell, on an atom, so that state might gain up to some tenths of an eV by relaxing. With self-interaction taken out, the study in r²SCAN traps an electron 1.01 eV from the conduction-band bottom, at a charge of 0. Methods can differ by half an eV or more on such a carrier, even on one structure.", "At a charge of −1 the extra electrons spread widely from each of the search's usual starting structures that settled in PBEsol, whose conduction band lies too low. So three distorted starting structures were relaxed again at a k-point where that band lies 0.12 eV higher. None gave a settled structure with those electrons localised in the gap. A DX centre isn't ruled out.", "The remaining notes are on the crystal's structure and ground state.", "The crystal lies 14 meV per atom above another structure of this formula, a measured one (COD 9014695) in space group P2_1/c."], "on_the_method": {"known_error": "Twenty donors' levels were 0.13 eV from measured ones on average, but the eight deeper than 0.1 eV were 0.3 off and the worst 1.2."}}, "run_times": {"this_property": ["Our DFT code, r²SCAN single point (12 atoms, 75 k-points): 6 s on 4 vCPUs (Intel Xeon 6975P-C).", "Our DFT code, HSE06 single point with band energies (12 atoms, 75 k-points, bands at 2 k-points): 30 s on 16 vCPUs (Intel Xeon).", "Our DFT code, r²SCAN single point with band energies (12 atoms, 128 k-points, bands at 4 k-points): 11 s on 4 vCPUs (Intel Xeon).", "Our DFT code, r²SCAN DFPT Γ-point phonons, permittivity and Born charges with their ground state (12 atoms, 128 k-points, further k-points of its own for the field's response): 23 s on 16 vCPUs (AMD EPYC).", "pydefect, finite-size charge corrections, 16 runs: 2 to 3 s each on 4 vCPUs, summing to 40 s.", "Its runs, timed or not, include those on the perfect crystal, and the semilocal search for the defect's structures."]}}